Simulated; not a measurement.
{"formula": "Li6Nb2O7", "space_group": "P-1", "property": "surface energy and band edges", "of": {"face": "(2 1 2)", "termination": "Li, with LiNbO at 0.18 Å beneath it as cut"}, "method": {"name": "r²SCAN on a slab, with HSE06 for the band edges that are marked so", "program": "dft", "known_error": "In our tests on ten faces, ionisation energies were on average 0.4 eV off in HSE06 and 0.8 in r²SCAN, and up to 1.1 and 1.7 too low (MgO), and seven faces' affinities 0.3 and 0.4 eV off on average, and up to 0.9 and 1.2; the surface energy is untested."}, "notes": ["The band edges given are the crystal's own.", "The surface stress is rough: in our test on one face of a metal, it went from 0.8 to 1.9 N/m with the mesh and the thickness.", "The cut breaks 14.9 Li–O (1.92 to 2.32 Å), 5.9 Nb–O (2.06 to 2.19 Å) and 1.5 Nb–Nb (2.71 Å) bonds per nm², for the two new faces together.", "The slab is bare and stoichiometric. A learned potential (PET-OMat) chose its cut and starting positions, from which r²SCAN relaxed it, with its middle held. A reconstruction may have been missed."], "caution": "Some of these results are doubtful; see the notes after them.", "structure": {"cell": {"a": 5.154, "b": 5.253, "c": 5.937, "alpha": 85.35, "beta": 70.21, "gamma": 76.77}, "sites": [["Li", "2i", 0.2507, 0.5789, 0.4518], ["Li", "2i", 0.2565, 0.1155, 0.1548], ["Li", "2i", 0.3135, 0.1348, 0.688], ["Nb", "2i", 0.2732, 0.6286, 0.9397], ["O", "1a", 0, 0, 0], ["O", "2i", 0.0015, 0.4837, 0.2298], ["O", "2i", 0.4698, 0.7561, 0.1458], ["O", "2i", 0.4877, 0.7522, 0.6389]], "relaxed_in": "r²SCAN", "starting_structure": "a calculated one from the Open Quantum Materials Database", "slab": {"atoms": 120, "thickness_A": 17.5, "surface_cell": {"a": 6.41, "b": 10.59, "gamma": 97.5}}}, "values": {"surface_energy_J_per_m2": 0.87, "ionisation_energy_eV": 2.65, "electron_affinity_eV": 2.21, "ionisation_energy_hse06_eV": 3.09, "electron_affinity_hse06_eV": 1.8, "work_function_eV": 2.12, "gap_at_face_eV": 0.0, "tensile_surface_stress_averaged_over_directions_N_per_m": 1.5, "outer_atoms_move_out_from_slab_middle_A": {"Li": 0.13}}, "ground_state": {"method": "r²SCAN", "program": "dft", "energy_above_hull_meV_per_atom": 66, "magnetic_order": "none"}, "notes_on_the_results": {"notes": ["The face has states of its own at the Fermi level. Moments or a larger reconstruction could open a gap and lower the energy.", "HSE06 was run on a mesh that is coarse for a slab with no gap, so its band edges are less sure.", "The remaining notes are on the crystal's structure and ground state.", "In r²SCAN, a gap as narrow as this crystal's is often half the real one, or less."]}, "run_times": {"this_property": ["The learned potential PET-OMat, first guess at the structure, which DFT may not use (15 atoms): 12 s on 4 vCPUs (AMD EPYC).", "The learned potential PET-OMat, screening and relaxations of candidate slabs, 3 runs (at most 128 atoms): from 50 s (1 face) to 14 min (22 faces) on 16 vCPUs (AMD EPYC), summing to 16 min.", "r²SCAN relaxation in a fixed cell, 4 runs (cell with vacuum): from 9 s (30 atoms, 25 k-points, 7 steps) to 59 s (75 atoms, 24 k-points, 6 steps) on 16 vCPUs (AMD EPYC), summing to 2.3 min.", "r²SCAN relaxation in a fixed cell (75 atoms, 21 k-points, cell with vacuum, 7 steps): 5 s on one H100 GPU.", "r²SCAN single point, 2 runs: 36 s (30 atoms, 36 k-points, cell with vacuum) and 48 s (15 atoms, 252 k-points) on 4 vCPUs (Intel Xeon).", "r²SCAN single point, 4 runs: from 19 s (15 atoms, 1,620 k-points) to 73 s (75 atoms, 54 k-points, cell with vacuum) on 16 vCPUs, summing to 3.0 min.", "r²SCAN relaxation in a fixed cell, 3 runs (cell with vacuum): from 27 s (45 atoms, 25 k-points, 7 steps) to 3.5 min (120 atoms, 24 k-points, 7 steps) on 16 vCPUs (AMD EPYC), summing to 6.2 min.", "r²SCAN single point, 6 runs (cell with vacuum): from 9 s (30 atoms, 16 k-points) to 3.0 min (120 atoms, 54 k-points) on 16 vCPUs (AMD EPYC), summing to 6.6 min.", "r²SCAN single point with band energies, 2 runs: 9 s (15 atoms, 144 k-points, bands at 1 k-point) and 32 s (45 atoms, 36 k-points, bands at 38 k-points, cell with vacuum) on 16 vCPUs (AMD EPYC).", "r²SCAN single point with band energies (15 atoms, 120 k-points, bands at 1 k-point): 10 s on 4 vCPUs (AMD EPYC).", "HSE06 single point with band energies (15 atoms, 120 k-points, bands at 3 k-points): 17 s on 16 vCPUs (AMD EPYC).", "HSE06 single point, 3 runs (cell with vacuum): from 33 s (30 atoms, 16 k-points) to 3.1 min (75 atoms, 8 k-points) on 16 vCPUs (AMD EPYC), summing to 6.6 min.", "Together these used 11 vCPU-hours and 5 s of an H100.", "These runs were for 3 cuts of its faces together."]}}